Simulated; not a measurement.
{"film": "amorphous InGaZnO₄ of low density (5.24 g/cm³)", "defect": "one H in an oxygen vacancy", "method": "Plane-wave PAW DFT in VASP 6.6.1, with the potentials In_d, Ga_d_GW, Zn, O and H, at 450 eV, in a periodic amorphous cell of about 72 metal atoms, made self-consistent at the one k-point (¼, ¼, ¼). Each run begins with a rough one in PBEsol, which in a charged cell gives a BRMIX warning, as it starts from neutral atoms. Every run is a single point at a structure that r²SCAN relaxed in our DFT code, in a cell that a learned potential had quenched. A defect's structure is a minimum from a search about one site. It needn't be the lowest there, nor its charge the stable one. The cell has one defect for about 100 O, and a uniform background cancels any charge. Its O are matched to the perfect film's by the least movement, which also names any vacant site, and a distance from the defect is from the nearest of that site and its H. r²SCAN and LAK are meta-GGAs, and HSE06 is a screened hybrid. A hyperfine coupling, as ESR or ENDOR sees it, is between the cell's one unpaired electron and a nucleus, with the atoms at rest, scalar relativity and no spin–orbit coupling. It has an isotropic (Fermi contact) part and a dipolar one, and its principal values include both. The core's polarisation is included for O, and left out for the metals. The nuclear g-factors are 5.586 for ¹H, −0.758 for ¹⁷O, 1.231 for ¹¹⁵In, 1.344 for ⁶⁹Ga and 0.350 for ⁶⁷Zn, from PySCF's table. An atom's spin is that within its own sphere, so the atoms' spins add up to less than one, and H's small sphere holds only about 37% of a neutral H atom's. The spread is the share of the atoms over which the spin lies, by the participation ratio of their spins' sizes. The pattern's standard deviation is that in field of all the ESR lines together, resolved splittings included, from the couplings of all the cell's In, Ga and H, taken as those isotopes, over all directions, at a g of 2 and in a much greater field. It isn't one line's width, and where one nucleus gives most of it, ESR may see separate lines. In, Ga and Zn count as bonded to O within 2.65, 2.35 and 2.5 Å, and to H within 2.45, 2.2 and 2.25, and H to O within 1.3.", "film's_making": "The film is modelled by 8 cubic, periodic and stoichiometric cells of 168 atoms, with no surface and no hydrogen of their own. A learned potential cooled each from a melt, at 10 K/ps from 1,900 to 700 K, in a swollen box that it then released, which left it less dense, with wider voids. r²SCAN relaxed the cells to zero pressure, though a cube keeps a shear stress of about 1 GPa, and aged them: it put a vacancy (neutral, and +2) or a proton at each O, or a hydride beside each metal atom, relaxed, undid that and relaxed again, and kept any form that was over 0.04 eV lower with no O–O or metal–metal bond. A wider search can still find lower ones. A sputtered or ALD film isn't made so, and its structure may differ.", "known_errors": "Such a form is almost never the stable one, and many sites have none. Of about 2,100, 99% lay over the mean of the two neighbouring charges in HSE06, and a neutral H atom by 1.7 to 3.2 eV. In eight small radicals in r²SCAN, each element's largest principal values were on average within 3% of those of PySCF with all electrons. In another, whose spin lies in a p orbital of O, r²SCAN's isotropic part there was 50% too large, and HSE06's 4%. At a Zn with spin in its d shell, the core's term that is left out can exceed the isotropic coupling. In six defects' cells in r²SCAN, four k-points moved the largest isotropic coupling by at most 3%, though in three the gap closed, so a larger cell, which wasn't tried, might not hold the electron so. LAK's and HSE06's values are at r²SCAN's structure, and would differ at their own. No second code has repeated a film.", "lab_check": "Against the largest principal values at ten nuclei, of interstitial Zn in ZnSe, H in CaF₂, muonium in MgO and the radicals ZnH, GaO and InO, HSE06's median miss was 5%, with eight within 30%, which passes our bars of 15% and three quarters. r²SCAN's was 5%, and LAK's 6%. But the only Ga and In among them, in GaO and InO, were 46 and 68% too small in HSE06, 30 and 44% in r²SCAN, and 10 and 12% in LAK. We found no measured coupling of a vacancy, or in a film.", "series": "Hyperfine couplings: single H atoms in oxygen vacancies in amorphous InGaZnO₄ of low density (5.24 g/cm³)", "cell": {"name": "cell 8, site 117, from a later search", "atoms_with_no_defect": "In24 Ga24 Zn24 O96", "side_Å": 13.34, "film's_density_g/cm³": 5.24}, "charge": "0", "hydrogen_is": "H on metal", "metals_about_the_vacant_site_in_the_perfect_film": "InZn2", "atoms_within_4_Å_of_the_defect_or_described_below,_by_their_numbers_in_this_cell,_xyz_in_Å": "the vacant site: 0.16 -0.36 -0.21; H 167: 0.00 0.00 0.00; Zn 62: -1.19 -1.18 0.07; Zn 59: -0.52 1.56 -0.31; In 4: 1.46 -1.81 -1.12; O 134: -2.32 -0.67 1.56; O 123: 0.82 2.45 -1.41; O 102: -2.14 -1.01 -2.00; O 141: -2.59 1.46 -0.77; O 93: 3.26 -1.32 -0.11; O 89: 0.91 -3.55 -0.06; O 86: -1.02 3.06 0.76; O 77: -1.93 -2.94 -0.26; O 164: 2.99 0.87 -1.79; Zn 67: -3.46 0.53 0.70; In 16: 2.66 2.74 -0.48; O 82: 1.90 -2.12 -3.25; In 10: 2.22 -5.16 0.19; In 19: -0.89 -4.67 -0.08", "about_this_form": ["In r²SCAN this form's highest filled level lies over the conduction edge or within 0.3 eV of it, so in a larger cell the band may take its electrons."], "electrons": "one more than O²⁻, OH⁻, H⁻ and H₂ need", "spin's_spread": {"r²SCAN": 0.034, "LAK": 0.031, "HSE06": 0.026}, "atom_with_the_most_spin_in_its_sphere": {"r²SCAN": "In 4", "LAK": "In 4", "HSE06": "In 4"}, "nuclei,_which_are_any_H_and_the_atoms_with_the_most_spin_or_contact_density": [{"nucleus": "¹H of atom 167", "neighbours_(and_how_many_O_each_metal_has)": "Zn at 1.68 Å (3 O), Zn at 1.68 Å (3 O); nearest O at 2.87 and 2.94 Å", "spin_in_s,_p_and_d": {"r²SCAN": "0.026 0.002 0.000", "LAK": "0.026 0.002 0.000", "HSE06": "0.025 0.002 0.000"}, "isotropic_coupling_MHz": {"r²SCAN": 105, "LAK": 103, "HSE06": 99}, "principal_values_MHz": {"r²SCAN": [100, 101, 114], "LAK": [98, 99, 113], "HSE06": [93, 94, 109]}}, {"nucleus": "¹¹⁵In of atom 4", "neighbours": "O at 2.11, 2.12 and 2.20 Å; nearest metal Zn at 2.98 Å", "from_the_defect_Å": 2.15, "in_the_perfect_film": "O at 2.05, 2.13, 2.16, 2.20 and 2.30 Å; nearest metal Ga at 3.07 Å", "moved_from_there_Å": 0.3, "spin_in_s,_p_and_d": {"r²SCAN": "0.202 0.063 -0.003", "LAK": "0.217 0.070 -0.008", "HSE06": "0.246 0.063 0.001"}, "isotropic_coupling_MHz": {"r²SCAN": 6545, "LAK": 6850, "HSE06": 7178}, "principal_values_MHz": {"r²SCAN": [6483, 6484, 6668], "LAK": [6777, 6778, 6993], "HSE06": [7109, 7111, 7315]}}, {"nucleus": "¹⁷O of atom 89", "neighbours_(and_how_many_O_each_metal_has)": "In at 2.09 Å (6 O), In at 2.11 Å (3 O), In at 2.12 Å (5 O)", "from_the_defect_Å": 3.29, "in_the_perfect_film": "In at 2.09 Å (6 O), In at 2.13 Å (5 O), In at 2.16 Å (5 O)", "moved_from_there_Å": 0.26, "spin_in_s,_p_and_d": {"r²SCAN": "0.010 0.049 0.000", "LAK": "0.010 0.052 0.000", "HSE06": "0.011 0.052 0.000"}, "isotropic_coupling_MHz": {"r²SCAN": -89, "LAK": -88, "HSE06": -97}, "principal_values_MHz": {"r²SCAN": [-79, -80, -109], "LAK": [-79, -79, -107], "HSE06": [-86, -87, -119]}}, {"nucleus": "¹⁷O of atom 82", "neighbours_(and_how_many_O_each_metal_has)": "Ga at 1.87 Å (4 O), Ga at 1.87 Å (4 O), In at 2.20 Å (3 O)", "from_the_defect_Å": 3.92, "in_the_perfect_film": "Ga at 1.87 Å (4 O), Ga at 1.88 Å (4 O), In at 2.20 Å (5 O)", "moved_from_there_Å": 0.15, "spin_in_s,_p_and_d": {"r²SCAN": "0.012 0.038 0.000", "LAK": "0.012 0.045 0.000", "HSE06": "0.013 0.040 0.000"}, "isotropic_coupling_MHz": {"r²SCAN": -115, "LAK": -114, "HSE06": -120}, "principal_values_MHz": {"r²SCAN": [-108, -108, -130], "LAK": [-106, -107, -130], "HSE06": [-112, -112, -137]}}, {"nucleus": "⁶⁷Zn of atom 59", "neighbours": "O at 1.91, 1.95 and 2.13 Å; H at 1.68 Å; nearest metal Zn at 2.85 Å", "from_the_defect_Å": 1.68, "in_the_perfect_film": "O at 1.89, 1.91, 2.00 and 2.31 Å; nearest metal In at 3.05 Å", "moved_from_there_Å": 0.23, "spin_in_s,_p_and_d": {"r²SCAN": "0.018 0.019 0.004", "LAK": "0.020 0.020 0.004", "HSE06": "0.019 0.019 0.004"}, "isotropic_coupling_MHz": {"r²SCAN": 83.4, "LAK": 84.3, "HSE06": 83.1}, "principal_values_MHz": {"r²SCAN": [79.2, 80.2, 90.8], "LAK": [80.0, 80.9, 92.1], "HSE06": [79.2, 79.9, 90.3]}}, {"nucleus": "¹¹⁵In of atom 10", "neighbours": "O at 2.09, 2.14, 2.15, 2.19, 2.25 and 2.36 Å; nearest metal Ga at 2.97 Å", "from_the_defect_Å": 5.24, "in_the_perfect_film": "O at 2.09, 2.17, 2.19, 2.19, 2.23 and 2.38 Å; nearest metal Ga at 2.95 Å", "moved_from_there_Å": 0.17, "spin_in_s,_p_and_d": {"r²SCAN": "0.009 0.002 0.001", "LAK": "0.008 0.003 0.001", "HSE06": "0.009 0.003 0.001"}, "isotropic_coupling_MHz": {"r²SCAN": 269, "LAK": 219, "HSE06": 238}, "principal_values_MHz": {"r²SCAN": [266, 267, 275], "LAK": [215, 216, 225], "HSE06": [234, 234, 245]}}, {"nucleus": "¹¹⁵In of atom 19", "neighbours": "O at 2.02, 2.09, 2.12, 2.19 and 2.21 Å; nearest metal In at 3.17 Å", "from_the_defect_Å": 4.44, "in_the_perfect_film": "O at 2.02, 2.12, 2.13, 2.16 and 2.19 Å; nearest metal In at 3.11 Å", "moved_from_there_Å": 0.12, "spin_in_s,_p_and_d": {"r²SCAN": "0.005 0.000 0.001", "LAK": "0.004 -0.001 0.000", "HSE06": "0.004 0.000 0.001"}, "isotropic_coupling_MHz": {"r²SCAN": 148, "LAK": 109, "HSE06": 114}, "principal_values_MHz": {"r²SCAN": [147, 148, 150], "LAK": [107, 108, 110], "HSE06": [112, 113, 115]}}], "ESR_pattern's_standard_deviation_mT": {"whole": {"r²SCAN": 672.6, "LAK": 703.5, "HSE06": 737.2}, "without_the_nucleus_that_adds_most": {"r²SCAN": 36.3, "LAK": 28.1, "HSE06": 29.4}}, "run_times": ["r²SCAN single point with spin, and hyperfine couplings, in VASP (168 atoms): 1,970 s on 16 vCPUs (AMD EPYC).", "LAK single point with spin, and hyperfine couplings, in VASP (168 atoms): 3,147 s on 16 vCPUs (AMD EPYC).", "HSE06 single point with spin, and hyperfine couplings, in VASP (168 atoms): 3,878 s on 32 vCPUs (AMD EPYC)."]}